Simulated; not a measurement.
{"formula": "La2NiIr4Si3", "space_group": "P-4m2", "property": "magnetic ground state among collinear orders", "method": {"name": "r²SCAN", "program": "dft", "known_error": "On metals of V to Ni other than oxides and halides in our tests, it told rightly whether a magnet has a net moment or is an antiferromagnet in 82 of 96, made strong magnets' net moments 14% too large on average, and gave moments to 13 of 22 that have no magnetic order. Its competing phases and elements may have used any of our builds. Put on one zero, their energies agreed within 0.13 meV per atom in nine of ten, but about one magnetic run in fifty ended in another state."}, "notes": ["The moments are spins alone, and a site's is that within a sphere whose radius is about 0.4 of its atom's shortest bond.", "A label such as Ir3 counts that element's sites, in the structure's order.", "The values with spin–orbit coupling rest on a further run, with no atom moved and the spins started along c. All the others leave it out.", "Plain r²SCAN's moments in the antiferromagnetic metals that we tested were about right where the measured ones are large, but 1 to 2 μB too high where those are about 2 μB or less. Plain r²SCAN also gives moments, small or large, to many metals that have no magnetic order."], "caution": "Some of these results are doubtful; see the notes after them.", "values": {"magnetic_order": "antiferromagnetic", "kind_of_order_is_decided_in_this_method": false, "net_moment_μB_per_formula_unit": 0.0, "site_moments_μB": {"Ni": [0.5, -0.5], "Ir3": [0.09, -0.09]}, "with_spin_orbit": {"sizes_of_spin_moments_μB": {"Ni": 0.45}}, "without_it_on_the_same_k_points": {"sizes_of_spin_moments_μB": {"Ni": 0.5}}, "list_of_orders": [{"order": "the ground state's order (spins opposed in none of the Ni–Ni pairs at 4.17 Å and all at 10.06 Å)", "energy_meV_per_magnetic_atom": -2.3}, {"order": "parallel spins", "energy_meV_per_magnetic_atom": 0}, {"order": "spins opposed in half of the Ni–Ni pairs at 4.17 Å and all at 10.06 Å (0.3 μB on Ni)", "energy_meV_per_magnetic_atom": 8.3}, {"order": "no moments", "energy_meV_per_magnetic_atom": 9.7}]}, "structure": {"cell": {"a": 4.166, "c": 10.058}, "sites": [["La", "2g", 0, 0.5, 0.2428], ["Ni", "1a", 0, 0, 0], ["Ir", "1c", 0.5, 0.5, 0.5], ["Ir", "1d", 0, 0, 0.5], ["Ir", "2g", 0, 0.5, 0.869], ["Si", "1b", 0.5, 0.5, 0], ["Si", "2g", 0, 0.5, 0.6257]], "relaxed_in": "r²SCAN", "starting_structure": "a calculated one from the Alexandria database"}, "ground_state": {"method": "r²SCAN", "program": "dft", "energy_above_hull_meV_per_atom": 54}, "notes_on_the_results": {"notes": ["By their coarse meshes of k-points, the list's energies can be several meV off.", "The magnetic order is undecided, since the lowest states are too close to rank with confidence. One of them has a net moment of 0.5 μB per formula unit, and the values are for another. Spins are parallel out to 9.32 Å, and opposed in all of the Ni–Ni pairs at 10.06 Å and in all at 10.89 Å. The spins form alternating (001) layers, 10.1 Å apart.", "This is the lowest state found from eight collinear starts. The list's distances and energies, per Ni, are from rougher runs with fewer k-points, on the structure relaxed from parallel spins. With the full k-points, and relaxed only where that promised a gain, this state lies 3.9 meV per Ni below parallel spins. Relaxing this order promised next to no gain, so its structure is the one to which the parallel start relaxed. The list leaves out further states, from +9.8 up."]}}